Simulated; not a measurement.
{"formula": "Pb3O4", "space_group": "P4_2/mbc", "property": "shifts of the vibrations at Γ with pressure", "method": {"name": "harmonic modes at Γ, from force constants by perturbation theory in r²SCAN, in cells with 2% less and more volume, with the shape and atoms relaxed", "program": "The DFT code, with our own scripts for the modes and their slopes", "known_error": "In our tests on 14 insulators without moments, half of 62 measured slopes, all under 10 cm⁻¹ per GPa, were met within 0.4, and nine in ten within 1.1."}, "notes": ["A Grüneisen parameter is −d ln ν/d ln V, and a slope is that times the frequency over the bulk modulus, both at zero pressure and 0 K.", "Under 50 cm⁻¹ neither a Grüneisen parameter nor a slope counts as a value, since a small error in the forces can change them much.", "In our tests, two codes' Grüneisen parameters differed by up to 0.15 for lines above 170 cm⁻¹, and mostly by up to 0.4 for those from 90 to 150, and none under 90 was compared. For a line near 90 cm⁻¹ that pressure softens fast, they were −5.9 and −4.4.", "Polar modes are taken at their transverse frequencies.", "The vibrations are calculated without spin–orbit coupling, which can shift them with such heavy atoms.", "The remaining notes are on the crystal's structure and ground state.", "The gap in r²SCAN is typically 20 to 30% too narrow, by our tests."], "caution": "Some of these results are doubtful; see the notes after them.", "values": {"highest_mode_slope_cm-1_per_GPa": 6.7, "highest_mode_gruneisen_parameter": 0.55, "least_gruneisen_parameter_of_modes_from_50_cm-1": -2.4, "modes": [{"frequency_cm-1": 33, "symmetry": "Eg", "allowed_in": "Raman", "gruneisen_parameter": null, "slope_cm-1_per_GPa": null, "kinetic_energy_and_motion": "Pb 86%"}, {"frequency_cm-1": 42, "symmetry": "B1u", "allowed_in": "neither Raman nor infrared", "gruneisen_parameter": null, "slope_cm-1_per_GPa": null, "kinetic_energy_and_motion": "Pb 93%"}, {"frequency_cm-1": 49, "symmetry": "B1g", "allowed_in": "Raman", "gruneisen_parameter": null, "slope_cm-1_per_GPa": null, "kinetic_energy_and_motion": "Pb 86%"}, {"frequency_cm-1": 54, "symmetry": "Eu", "allowed_in": "infrared", "gruneisen_parameter": 0.9, "slope_cm-1_per_GPa": 1.1, "kinetic_energy_and_motion": "Pb 92%"}, {"frequency_cm-1": 54, "symmetry": "A2g", "allowed_in": "neither Raman nor infrared", "gruneisen_parameter": 2.3, "slope_cm-1_per_GPa": 2.7, "kinetic_energy_and_motion": "Pb 94%"}, {"frequency_cm-1": 56, "symmetry": "Eu", "allowed_in": "infrared", "gruneisen_parameter": 1.3, "slope_cm-1_per_GPa": 1.6, "kinetic_energy_and_motion": "Pb 94%"}, {"frequency_cm-1": 65, "symmetry": "Eg", "allowed_in": "Raman", "gruneisen_parameter": -0.6, "slope_cm-1_per_GPa": -0.9, "kinetic_energy_and_motion": "Pb 91%"}, {"frequency_cm-1": 71, "symmetry": "A2u", "allowed_in": "infrared", "gruneisen_parameter": -0.2, "slope_cm-1_per_GPa": -0.3, "kinetic_energy_and_motion": "Pb 86%"}, {"frequency_cm-1": 71, "symmetry": "B1g", "allowed_in": "Raman", "gruneisen_parameter": 1.0, "slope_cm-1_per_GPa": 1.5, "kinetic_energy_and_motion": "Pb 99%"}, {"frequency_cm-1": 73, "symmetry": "A1g", "allowed_in": "Raman", "gruneisen_parameter": 0.3, "slope_cm-1_per_GPa": 0.5, "kinetic_energy_and_motion": "Pb 99%"}, {"frequency_cm-1": 74, "symmetry": "A2g", "allowed_in": "neither Raman nor infrared", "gruneisen_parameter": 1.7, "slope_cm-1_per_GPa": 2.6, "kinetic_energy_and_motion": "Pb 89%"}, {"frequency_cm-1": 75, "symmetry": "B1u", "allowed_in": "neither Raman nor infrared", "gruneisen_parameter": 0.5, "slope_cm-1_per_GPa": 0.8, "kinetic_energy_and_motion": "Pb 95%"}, {"frequency_cm-1": 83, "symmetry": "B2g", "allowed_in": "Raman", "gruneisen_parameter": 1.8, "slope_cm-1_per_GPa": 3.2, "kinetic_energy_and_motion": "Pb 96%"}, {"frequency_cm-1": 84, "symmetry": "Eu", "allowed_in": "infrared", "gruneisen_parameter": 0.5, "slope_cm-1_per_GPa": 0.9, "kinetic_energy_and_motion": "Pb 98%"}, {"frequency_cm-1": 85, "symmetry": "Eg", "allowed_in": "Raman", "gruneisen_parameter": -0.6, "slope_cm-1_per_GPa": -1.1, "kinetic_energy_and_motion": "Pb 69%, O 31%"}, {"frequency_cm-1": 110, "symmetry": "B1u", "allowed_in": "neither Raman nor infrared", "gruneisen_parameter": -2.4, "slope_cm-1_per_GPa": -5.8, "kinetic_energy_and_motion": "O 100%"}, {"frequency_cm-1": 111, "symmetry": "Eu", "allowed_in": "infrared", "gruneisen_parameter": 0.8, "slope_cm-1_per_GPa": 1.9, "kinetic_energy_and_motion": "Pb 80%, O 20%"}, {"frequency_cm-1": 114, "symmetry": "A1u", "allowed_in": "neither Raman nor infrared", "gruneisen_parameter": 0.0, "slope_cm-1_per_GPa": -0.1, "kinetic_energy_and_motion": "Pb 100%"}, {"frequency_cm-1": 115, "symmetry": "Eg", "allowed_in": "Raman", "gruneisen_parameter": -1.2, "slope_cm-1_per_GPa": -3.0, "kinetic_energy_and_motion": "O 56%, Pb 44%"}, {"frequency_cm-1": 115, "symmetry": "B2u", "allowed_in": "neither Raman nor infrared", "gruneisen_parameter": 0.3, "slope_cm-1_per_GPa": 0.6, "kinetic_energy_and_motion": "Pb 99%"}, {"frequency_cm-1": 121, "symmetry": "A1g", "allowed_in": "Raman", "gruneisen_parameter": 1.2, "slope_cm-1_per_GPa": 3.2, "kinetic_energy_and_motion": "Pb 96%"}, {"frequency_cm-1": 122, "symmetry": "A2u", "allowed_in": "infrared", "gruneisen_parameter": -1.4, "slope_cm-1_per_GPa": -3.7, "kinetic_energy_and_motion": "O 89%"}, {"frequency_cm-1": 126, "symmetry": "B2g", "allowed_in": "Raman", "gruneisen_parameter": 0.8, "slope_cm-1_per_GPa": 2.3, "kinetic_energy_and_motion": "Pb 98%"}, {"frequency_cm-1": 150, "symmetry": "Eu", "allowed_in": "infrared", "gruneisen_parameter": 0.7, "slope_cm-1_per_GPa": 2.1, "kinetic_energy_and_motion": "Pb 89%"}, {"frequency_cm-1": 155, "symmetry": "Eg", "allowed_in": "Raman", "gruneisen_parameter": 0.2, "slope_cm-1_per_GPa": 0.7, "kinetic_energy_and_motion": "Pb 98%"}, {"frequency_cm-1": 157, "symmetry": "A2g", "allowed_in": "neither Raman nor infrared", "gruneisen_parameter": 0.2, "slope_cm-1_per_GPa": 0.6, "kinetic_energy_and_motion": "O 59%, Pb 41%"}, {"frequency_cm-1": 161, "symmetry": "B1g", "allowed_in": "Raman", "gruneisen_parameter": 0.2, "slope_cm-1_per_GPa": 0.9, "kinetic_energy_and_motion": "Pb 55%, O 45%"}, {"frequency_cm-1": 203, "symmetry": "Eu", "allowed_in": "infrared", "gruneisen_parameter": -0.01, "slope_cm-1_per_GPa": 0.0, "kinetic_energy_and_motion": "O 85%, Pb 15%"}, {"frequency_cm-1": 219, "symmetry": "B1g", "allowed_in": "Raman", "gruneisen_parameter": 0.04, "slope_cm-1_per_GPa": 0.2, "kinetic_energy_and_motion": "O 53%, Pb 47%"}, {"frequency_cm-1": 222, "symmetry": "A2g", "allowed_in": "neither Raman nor infrared", "gruneisen_parameter": 0.22, "slope_cm-1_per_GPa": 1.1, "kinetic_energy_and_motion": "Pb 67%, O 33%"}, {"frequency_cm-1": 232, "symmetry": "A1g", "allowed_in": "Raman", "gruneisen_parameter": 0.92, "slope_cm-1_per_GPa": 4.7, "kinetic_energy_and_motion": "O 96%"}, {"frequency_cm-1": 252, "symmetry": "B1g", "allowed_in": "Raman", "gruneisen_parameter": 0.68, "slope_cm-1_per_GPa": 3.8, "kinetic_energy_and_motion": "O 92%"}, {"frequency_cm-1": 271, "symmetry": "Eu", "allowed_in": "infrared", "gruneisen_parameter": 0.56, "slope_cm-1_per_GPa": 3.3, "kinetic_energy_and_motion": "O 88%"}, {"frequency_cm-1": 308, "symmetry": "Eu", "allowed_in": "infrared", "gruneisen_parameter": 1.15, "slope_cm-1_per_GPa": 7.7, "kinetic_energy_and_motion": "O 87%"}, {"frequency_cm-1": 309, "symmetry": "Eg", "allowed_in": "Raman", "gruneisen_parameter": 1.07, "slope_cm-1_per_GPa": 7.2, "kinetic_energy_and_motion": "O 100%; stretches Pb–O"}, {"frequency_cm-1": 312, "symmetry": "B2g", "allowed_in": "Raman", "gruneisen_parameter": 1.35, "slope_cm-1_per_GPa": 9.2, "kinetic_energy_and_motion": "O 95%"}, {"frequency_cm-1": 313, "symmetry": "A2g", "allowed_in": "neither Raman nor infrared", "gruneisen_parameter": 1.14, "slope_cm-1_per_GPa": 7.8, "kinetic_energy_and_motion": "O 97%"}, {"frequency_cm-1": 325, "symmetry": "A1u", "allowed_in": "neither Raman nor infrared", "gruneisen_parameter": 0.77, "slope_cm-1_per_GPa": 5.4, "kinetic_energy_and_motion": "O 100%; stretches Pb–O"}, {"frequency_cm-1": 350, "symmetry": "B1u", "allowed_in": "neither Raman nor infrared", "gruneisen_parameter": 0.81, "slope_cm-1_per_GPa": 6.2, "kinetic_energy_and_motion": "O 91%; stretches Pb–O"}, {"frequency_cm-1": 351, "symmetry": "A2u", "allowed_in": "infrared", "gruneisen_parameter": 0.64, "slope_cm-1_per_GPa": 4.9, "kinetic_energy_and_motion": "O 91%; stretches Pb–O"}, {"frequency_cm-1": 375, "symmetry": "Eu", "allowed_in": "infrared", "gruneisen_parameter": 1.06, "slope_cm-1_per_GPa": 8.7, "kinetic_energy_and_motion": "O 99%; stretches Pb–O"}, {"frequency_cm-1": 381, "symmetry": "B2u", "allowed_in": "neither Raman nor infrared", "gruneisen_parameter": 1.12, "slope_cm-1_per_GPa": 9.3, "kinetic_energy_and_motion": "O 100%; stretches Pb–O"}, {"frequency_cm-1": 391, "symmetry": "A1g", "allowed_in": "Raman", "gruneisen_parameter": 0.51, "slope_cm-1_per_GPa": 4.3, "kinetic_energy_and_motion": "O 100%; stretches Pb–O"}, {"frequency_cm-1": 391, "symmetry": "Eg", "allowed_in": "Raman", "gruneisen_parameter": 0.49, "slope_cm-1_per_GPa": 4.2, "kinetic_energy_and_motion": "O 96%; stretches Pb–O"}, {"frequency_cm-1": 410, "symmetry": "Eu", "allowed_in": "infrared", "gruneisen_parameter": 0.7, "slope_cm-1_per_GPa": 6.2, "kinetic_energy_and_motion": "O 93%; stretches Pb–O"}, {"frequency_cm-1": 434, "symmetry": "A2g", "allowed_in": "neither Raman nor infrared", "gruneisen_parameter": 0.56, "slope_cm-1_per_GPa": 5.3, "kinetic_energy_and_motion": "O 97%; stretches Pb–O"}, {"frequency_cm-1": 453, "symmetry": "A2u", "allowed_in": "infrared", "gruneisen_parameter": 0.68, "slope_cm-1_per_GPa": 6.8, "kinetic_energy_and_motion": "O 97%; stretches Pb–O"}, {"frequency_cm-1": 453, "symmetry": "B1u", "allowed_in": "neither Raman nor infrared", "gruneisen_parameter": 0.62, "slope_cm-1_per_GPa": 6.2, "kinetic_energy_and_motion": "O 97%; stretches Pb–O"}, {"frequency_cm-1": 454, "symmetry": "Eg", "allowed_in": "Raman", "gruneisen_parameter": 0.7, "slope_cm-1_per_GPa": 6.9, "kinetic_energy_and_motion": "O 97%; stretches Pb–O"}, {"frequency_cm-1": 468, "symmetry": "Eg", "allowed_in": "Raman", "gruneisen_parameter": 0.95, "slope_cm-1_per_GPa": 9.7, "kinetic_energy_and_motion": "O 96%; stretches Pb–O"}, {"frequency_cm-1": 469, "symmetry": "B1g", "allowed_in": "Raman", "gruneisen_parameter": 0.57, "slope_cm-1_per_GPa": 5.8, "kinetic_energy_and_motion": "O 97%; stretches Pb–O"}, {"frequency_cm-1": 474, "symmetry": "B2g", "allowed_in": "Raman", "gruneisen_parameter": 0.64, "slope_cm-1_per_GPa": 6.6, "kinetic_energy_and_motion": "O 100%; stretches Pb–O"}, {"frequency_cm-1": 500, "symmetry": "B2u", "allowed_in": "neither Raman nor infrared", "gruneisen_parameter": 0.61, "slope_cm-1_per_GPa": 6.7, "kinetic_energy_and_motion": "O 99%; stretches Pb–O"}, {"frequency_cm-1": 505, "symmetry": "Eu", "allowed_in": "infrared", "gruneisen_parameter": 0.73, "slope_cm-1_per_GPa": 8.0, "kinetic_energy_and_motion": "O 94%; stretches Pb–O"}, {"frequency_cm-1": 514, "symmetry": "A1u", "allowed_in": "neither Raman nor infrared", "gruneisen_parameter": 0.71, "slope_cm-1_per_GPa": 8.0, "kinetic_energy_and_motion": "O 100%; stretches Pb–O"}, {"frequency_cm-1": 519, "symmetry": "Eu", "allowed_in": "infrared", "gruneisen_parameter": 0.43, "slope_cm-1_per_GPa": 4.9, "kinetic_energy_and_motion": "O 98%; stretches Pb–O"}, {"frequency_cm-1": 528, "symmetry": "B1g", "allowed_in": "Raman", "gruneisen_parameter": 0.5, "slope_cm-1_per_GPa": 5.7, "kinetic_energy_and_motion": "O 97%; stretches Pb–O"}, {"frequency_cm-1": 542, "symmetry": "A1g", "allowed_in": "Raman", "gruneisen_parameter": 0.59, "slope_cm-1_per_GPa": 7.0, "kinetic_energy_and_motion": "O 99%; stretches Pb–O"}, {"frequency_cm-1": 546, "symmetry": "B2g", "allowed_in": "Raman", "gruneisen_parameter": 0.48, "slope_cm-1_per_GPa": 5.7, "kinetic_energy_and_motion": "O 98%; stretches Pb–O"}, {"frequency_cm-1": 561, "symmetry": "A2g", "allowed_in": "neither Raman nor infrared", "gruneisen_parameter": 0.55, "slope_cm-1_per_GPa": 6.7, "kinetic_energy_and_motion": "O 97%; stretches Pb–O"}], "bulk_modulus_GPa": 46, "percent_change_of_axes_for_1_percent_of_volume": {"a": 0.41, "c": 0.18}}, "structure": {"cell": {"a": 8.903, "c": 6.629}, "sites": [["Pb", "4d", 0, 0.5, 0.25], ["Pb", "8h", 0.1453, 0.1641, 0], ["O", "8g", 0.329, 0.829, 0.25], ["O", "8h", 0.0946, 0.6341, 0]], "relaxed_in": "r²SCAN", "starting_structure": "a measured one from the Crystallography Open Database"}, "measured": ["The measured highest Raman-active phonon that isn't an LO mode is 548 cm⁻¹, at room temperature, by Raman spectroscopy (Li et al., Materials, 2024).", "A measured frequency includes anharmonicity, which a harmonic one leaves out, and a mode that the measurement doesn't see can lie higher."], "ground_state": {"method": "r²SCAN", "program": "dft", "energy_above_hull_meV_per_atom": 0, "magnetic_order": "none"}, "notes_on_the_results": {"notes": ["In its harmonic spectrum, by frozen waves, a mode at Γ or on the zone's boundary is too soft, beside the calculation's noise, to be sure of its frequency or that it's real.", "The remaining notes are on the crystal's structure and ground state.", "The crystal's relaxation began in space group Pbam with 28 atoms in the primitive cell, and ended within 0.03 Å of the higher symmetry of space group P4_2/mbc."]}, "run_times": {"this_property": ["r²SCAN relaxation in a fixed cell, 8 runs (28 atoms, 72 k-points): from 16 s (1 step) to 41 s (5 steps) on 16 vCPUs (AMD EPYC), summing to 3.7 min.", "r²SCAN DFPT Γ-point phonons with their ground state, 3 runs (28 atoms, 36 k-points): 1.8 to 2.0 min each on 16 vCPUs (AMD EPYC), summing to 5.8 min.", "Together these used 2.6 vCPU-hours."]}}